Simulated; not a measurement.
{"material": "amorphous Si₈₀B₂₀ oxynitride with 26% N", "nominal_atomic_percent": {"B": 7.46, "N": 16.3, "O": 46.4, "Si": 29.83}, "how_its_cells_were_made": "The learned potential PET-MAD-S 1.6 cooled 6 melts of about 101 atoms (starting temperature 4300 to 4500 K) at 120 K/ps, with its pressure corrected to DFT's, to 45% of their starting temperature, and then to 300 K in a few ps. VASP, in r²SCAN+rVV10 without spin, then relaxed each glass's atoms and volume at 0 K. Springs kept the hot anions from pairing. So fast a quench leaves more disorder than a real glass has, and the composition may really crystallise or unmix.", "caution": "Some of these results are doubtful; see the notes after them.", "cell": "Number 1 of 6. One cell's values scatter about the glass's.", "atoms_in_the_cell": {"B": 8, "N": 16, "O": 46, "Si": 29}, "structure": {"method": "A learned potential's quench, last relaxed in r²SCAN+rVV10 by our DFT code.", "cubic_cell_side_angstrom": 10.811, "positions_angstrom": {"B": [[1.52, 3.39, 7.64], [9.57, 8.18, 3.6], [4.18, 10.06, 10.72], [9.16, 0.3, 6.39], [2.36, 0.45, 9.48], [1.07, 7.8, 1.41], [6.16, 5.45, 5.14], [1.97, 5.5, 4.42]], "N": [[2.41, 2.92, 6.56], [0.92, 0.81, 9.62], [1.29, 0.65, 1.72], [6.22, 1.71, 8.92], [4.37, 9.64, 1.24], [6.12, 4.32, 4.18], [3.19, 4.7, 4.4], [7.09, 5.74, 2.07], [7.25, 9.73, 0.89], [10.52, 2.76, 2.97], [0.13, 2.86, 7.85], [3.31, 0.81, 8.3], [2.85, 10.53, 10.59], [9.99, 7.42, 4.54], [0.3, 6.8, 1.12], [0.87, 4.56, 4.74]], "O": [[8.14, 3.21, 7.71], [4.83, 9.48, 4.95], [9.02, 7.98, 10.7], [9.23, 7.76, 7.55], [4.48, 2.49, 0.04], [1.8, 8.79, 1.79], [0.75, 6.85, 6.8], [9.75, 10.76, 5.2], [4.47, 3.86, 2.13], [1.63, 0.55, 6.14], [8.82, 5.44, 0.02], [7.91, 3.14, 2.14], [10.02, 2.01, 0.59], [6.28, 8.42, 2.85], [10.28, 0.07, 7.35], [10.69, 6.44, 9.29], [4.61, 3.74, 8.62], [7.15, 8.83, 6.37], [1.88, 6.85, 4.42], [9.14, 8.96, 2.67], [4.66, 6.34, 3.02], [7.41, 9.01, 8.99], [1.03, 9.04, 5.59], [5.52, 10.59, 7.21], [5.41, 5.42, 6.27], [9.62, 5.21, 7.18], [5.13, 10.14, 9.74], [10.0, 10.23, 0.52], [4.74, 8.01, 6.98], [2.08, 3.15, 1.41], [2.12, 2.21, 3.9], [6.62, 7.06, 10.69], [4.03, 6.18, 8.46], [8.9, 4.76, 3.87], [3.34, 4.82, 10.66], [6.49, 4.28, 10.45], [9.65, 3.05, 5.57], [9.03, 1.27, 9.09], [4.06, 1.09, 5.4], [6.7, 6.62, 4.65], [3.08, 10.59, 3.26], [6.78, 6.71, 7.96], [5.67, 0.17, 3.11], [8.0, 0.8, 6.78], [8.68, 0.7, 2.4], [1.98, 4.34, 8.49]], "Si": [[7.75, 1.71, 8.17], [6.2, 6.86, 3.07], [4.38, 0.01, 4.16], [9.23, 2.19, 2.02], [2.19, 3.43, 4.96], [5.23, 6.55, 7.44], [2.66, 10.24, 1.64], [3.45, 4.8, 9.04], [1.3, 2.17, 2.5], [10.2, 3.87, 4.25], [0.2, 0.69, 0.41], [2.98, 1.3, 6.63], [5.57, 9.23, 6.34], [10.29, 6.56, 7.75], [7.66, 8.05, 7.7], [0.4, 10.42, 5.94], [7.51, 4.42, 3.09], [3.53, 3.56, 0.87], [7.49, 8.46, 10.53], [5.87, 9.75, 2.0], [5.57, 3.09, 9.77], [5.02, 0.43, 8.57], [4.57, 4.76, 3.45], [10.57, 1.35, 8.55], [8.77, 10.12, 1.58], [7.22, 5.6, 0.36], [0.65, 7.48, 5.3], [9.58, 3.63, 7.08], [9.96, 6.64, 10.74]]}}, "density": {"method": "The volume that VASP's r²SCAN+rVV10 gave after the learned potential's quench.", "known_error": "It was 4% from the measured density (root mean square) in 45 oxide glasses and dense films.", "g_per_cm3": 2.45}, "thermal_conductivity": {"method": "Calculated by the harmonic theory of Allen and Feldman, in r²SCAN+rVV10 without spin, by our plane-wave PAW DFT code. That relaxed the cell's atoms again at its volume, to 0.003 eV/Å, and found its force constants by perturbation theory, at 500 eV and Γ. They were interpolated to 4×4×4 wavevectors, with the long-ranged forces of the Born charges. A mode's diffusivity sums its couplings to the others by the heat flux, and we gave that sum's delta function a Gaussian's standard deviation of 1.7 meV, which is four spacings of the lower half of the modes. The modes have Bose–Einstein statistics, and the structure is frozen at every temperature. Anharmonicity, the long free paths of sound waves, any electrons' heat and a film's interfaces are left out.", "known_error": "It usually reads low, and it failed its check on films. For about 55 bulk oxide glasses at room temperature, it gave a median 0.8 of the measured value, and 0.65 to 1.1 for eight in ten. About a quarter of those were measured as diffusivities, which we multiplied by our own heat capacities. For 19 oxide and nitride films the median was 0.8 too, but that range was 0.5 to 1.6, and it predicted the changes between one laboratory's films no better than assuming none. In–Zn and In–Ga–Zn oxides read 0.45 to 0.75, and no oxide of Hf or Zr could be checked. Other temperatures are nearly unchecked, and the cold values can be much lower still, as Si₃N₄'s was at 100 K.", "at_300_k_w_per_m_k": 0.9, "along_x_y_and_z_at_300_k_w_per_m_k": [0.936, 0.824, 0.94], "by_temperature_w_per_m_k": {"100 K": 0.399, "150 K": 0.579, "200 K": 0.714, "250 K": 0.819, "300 K": 0.9, "400 K": 1.01, "500 K": 1.09, "600 K": 1.13}}, "dielectric_response": {"method": "Perturbation theory in r²SCAN+rVV10 by our DFT code, on a shifted 2×2×2 mesh, with the ions' part from the harmonic modes at Γ. One soft mode can dominate that part in a cell.", "known_error": "These weren't themselves checked against measurements. In 356 oxide cells both constants were a median 2% above those of a method in VASP, whose static constant erred by about 25% against measured oxides. That one was 1.6 to 1.8 times too high for five of nine films with much La or Zr, and only 0.4 to 0.6 of the four highest measured constants, those of Nb₂O₅, SrTa₂O₆, LaLuO₃ and a bismuth borate.", "electronic_dielectric_constant": 2.6, "static_dielectric_constant": 4.71, "mean_born_charges_e": {"B": 1.91, "N": -2.0, "O": -1.68, "Si": 3.24}}, "notes_on_the_results": {"caution": ["In this cell, as last relaxed in r²SCAN+rVV10 by our DFT code, boron has only two neighbours within 2 Å at 2 of 8 sites. The learned potential's fast quench often leaves such atoms, which a real glass needn't have. In r²SCAN+rVV10, cells with them typically have a harmonic mode at 1,800 to 2,100 cm⁻¹, which cells without them lack."]}, "run_times": ["r²SCAN+rVV10 relaxation, perturbation theory with a field and Allen–Feldman sums in our DFT code (99 atoms): 337 s on 16 vCPUs (AMD EPYC)."]}